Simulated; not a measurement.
{"formula": "YRu2Ge2", "space_group": "I4/mmm", "property": "pair of antisites", "of": {"defect": "Ge and Ru on each other's sites", "charge": 0}, "method": {"name": "r²SCAN supercell, relaxed in a fixed cell", "program": "dft", "known_error": "It wasn't checked against measurement; in our tests larger cells changed it by up to 0.52 eV, and may change it by more where the two atoms aren't neighbours or leave their sites."}, "notes": ["Two nearby atoms of unlike elements, from among Ge, Ru and Y, were exchanged in a supercell of 50 atoms that repeats every 9.5 Å, and all atoms were relaxed in the fixed cell."], "structure": {"cell": {"a": 4.242, "c": 9.803}, "sites": [["Y", "2a", 0, 0, 0], ["Ru", "4d", 0, 0.5, 0.25], ["Ge", "4e", 0, 0, 0.3687]], "relaxed_in": "r²SCAN", "starting_structure": "a measured one from the Crystallography Open Database"}, "values": {"energy_to_exchange_two_nearby_atoms_eV": 3.18}, "ground_state": {"method": "r²SCAN", "program": "dft", "energy_above_hull_meV_per_atom": 0, "magnetic_order": "none"}, "notes_on_the_results": {"notes": ["The cheapest pair is Ge–Ru (2.42 Å), whose exchange takes 3.18 eV.", "The mean distance to the atoms that were nearest to each site goes from 2.45 to 2.45 Å with Ru on Ge's site (2 Ge and 3 Ru) and from 2.42 to 2.55 Å with Ge on Ru's site (1 Ru and 3 Ge, which end at 2.44 to 2.66 Å).", "A learned potential (PET-OMat) gave DFT its first guesses, and found no other low minimum by pushing the atoms around this pair, leaving aside any in which it goes back. Also relaxed: Ru–Y (3.24 Å), 3.27 eV higher; Ru–Y (5.34 Å) from a pushed guess, 3.46 eV higher; Ru–Y (5.34 Å) from its first guess, 3.50 eV higher. Part of that comparison is only on the relaxation's coarser k-points. Further pairs were relaxed only with that potential, which puts Ge–Y (3.26 Å) and Ge–Y (3.61 Å) higher, though it can misrank them."]}, "run_times": {"this_property": ["The learned potential PET-OMat, relaxations of a supercell with an antisite pair, 2 runs (50 atoms): 38 s (4 defect positions) and 42 s (1 defect position) on 16 vCPUs (AMD EPYC).", "r²SCAN relaxation in a fixed cell, 6 runs (50 atoms, 18 k-points): from 45 s (4 steps) to 2.0 min (10 steps) on 16 vCPUs (AMD EPYC), summing to 6.6 min.", "r²SCAN single point, 11 runs (50 atoms): from 80 s (18 k-points, spin-polarised) to 4.3 min (180 k-points) on 16 vCPUs (AMD EPYC), summing to 25 min.", "r²SCAN single point, 2 runs (5 atoms): 10 s (180 k-points) and 42 s (1,800 k-points) on 4 vCPUs (AMD EPYC).", "Together these used 8.7 vCPU-hours.", "Its runs, timed or not, include those on the perfect crystal."]}}